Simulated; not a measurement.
{"molecule": "Mn(allyl)2", "what": "The cross section and rate for the ionisation of bis(allyl)manganese by electrons, with its polarisability, in the gas", "formula": "C6H10Mn", "ligands": {"allyl": "allyl"}, "about": "Each species is calculated as one molecule in vacuum, in its lowest form found. Molecules are chosen to fill series, and some have never been made.", "series": ["The ions of M(allyl)2, in the gas", "The ions of MnX2, in the gas"], "method": {"structure": "The lowest form found of the neutral, a quartet, from starts that the learned potential OrbMol-v2 proposed. It was relaxed in ωB97X-D3(BJ), in PySCF.", "cross_section": "The binary-encounter-Bethe (BEB) model of Kim and Rudd (Phys. Rev. A 50, 3954), a formula with no fitted constant, on the binding and kinetic energies of Hartree–Fock orbitals from PySCF 2.15.1. Those are in def2-TZVP. The level with the largest share (63%) of the orbital that ωB97X-D3(BJ)'s ion lacks is moved to ωB97M-V's vertical ionisation energy, as is any that lies above that, and the others keep Hartree–Fock's energies, which are often too deep. The rates depend strongly on those levels, so they're rougher than the peak. It's the total over all the ions that a collision gives, but leaves out excitation followed by autoionisation. Orbitals of like energies are listed together. Atoms beyond Ne have that basis uncontracted, and SBKJC core potentials, after Huo and Kim (Chem. Phys. Lett. 319, 576). Ionisation from those cores is left out.", "on_G₀W₀'s_levels": "The same sum, on ωB97X-D3(BJ)'s orbitals in that basis, with their binding energies from PySCF's G₀W₀ (density-fitted, by analytic continuation), and with no level moved. Each estimates a band of the photoelectron spectrum, without spin–orbit coupling, though beyond about 20 eV a real band often breaks up into satellites. Levels that DFT puts deeper than 40 eV only keep DFT's energies, and are marked so. A level's make-up is Löwdin's, in the free atoms' orbitals. Each spin has levels of its own, which only roughly stand for the ion's multiplets.", "dipole_and_polarisability": "ωB97M-V without its VV10 term, in PySCF, with all electrons in x2c-TZVPPall and diffuse functions. The polarisability is the electronic part alone, from the dipole in small static fields."}, "checks_against_measurements": ["On 1 measured peak cross section of a transition metal's compound, BEB on Hartree–Fock's levels is off by 0.30 Å² (2.0%), but that is too few to judge. BEB on G₀W₀'s levels is off by 9.7%.", "The rates, and the cross sections away from the peak, aren't checked.", "On 23 measured first photoelectron bands of transition metals' compounds (mostly closed shells), G₀W₀ is off by a mean of 0.25 eV (2.6%) and at most 0.7 eV, which passes the limit of 5% that was set beforehand. Their deeper levels aren't checked.", "On 16 measured polarisabilities (of hydrides, halides, three metallocenes and OsO4), ωB97M-V is off by a mean of 0.31 Å³ (3.6%), which passes the limit of 6% that was set beforehand, as do its trends. It had no case like this one, so this counts as unchecked."], "doubts": ["Some of these results are doubtful; see the notes after them."], "vertical_ionisation_energy_eV": {"ωB97M-V": 6.34, "PBE0-D3(BJ)": 6.25, "r²SCAN-D4": 6.37, "B2GP-PLYP-D3(BJ)": 6.51, "CCSD(T)": 6.37}, "Hartree–Fock_orbitals_[binding_eV,kinetic_eV,electrons]": [[5.7, 40.7, 1, "moved to the ionisation energy"], [7.2, 31.2, 1], [8.7, 34.4, 1], [9.7, 28.2, 1], [10.4, 33.6, 1], [12.2, 31.2, 1], [12.7, 45.2, 1], [13.0, 41.1, 1], [13.1, 76.1, 1], [13.2, 28.6, 1], [13.8, 47.6, 1], [14.1, 33.0, 1], [14.2, 29.6, 1], [14.2, 55.0, 1], [14.6, 31.5, 1], [14.8, 28.1, 1], [15.0, 43.6, 1], [15.2, 135.6, 1], [15.4, 103.3, 1], [15.5, 122.9, 1], [15.6, 30.5, 1], [16.0, 64.3, 1], [16.2, 31.4, 1], [16.3, 137.2, 1], [16.9, 99.2, 1], [17.3, 26.6, 1], [17.7, 63.4, 1], [17.9, 27.5, 1], [18.2, 41.8, 1], [19.8, 39.6, 1], [20.9, 33.3, 3], [23.9, 39.0, 1], [25.1, 38.5, 3], [28.2, 39.4, 1], [29.2, 40.3, 1], [29.8, 39.3, 2], [60.3, 91.8, 3], [73.8, 94.5, 3], [99.2, 50.3, 1], [110.4, 51.2, 1], [305.3, 435.9, 12]], "BEB_cross_section_Å²": {"8 eV": 0.385, "10 eV": 1.12, "12 eV": 2.05, "15 eV": 3.68, "20 eV": 7.19, "30 eV": 12.5, "50 eV": 17.0, "70 eV": 18.0, "100 eV": 17.6, "200 eV": 14.2, "500 eV": 8.51, "1000 eV": 5.21}, "its_peak": {"eV": 76, "Å²": 18.0}, "BEB_rate_coefficient_for_Maxwellian_electrons_m³_per_s": {"kT = 2 eV": {"with_the_methods'_highest_and_lowest_ionisation_energies": [1.2e-15, 1.4e-15]}, "kT = 3 eV": {"with_the_methods'_highest_and_lowest_ionisation_energies": [6.4e-15, 6.7e-15]}, "kT = 5 eV": {"with_the_methods'_highest_and_lowest_ionisation_energies": [3e-14]}, "kT = 10 eV": {"with_the_methods'_highest_and_lowest_ionisation_energies": [1.4e-13]}}, "on_G₀W₀'s_levels": {"G₀W₀_levels_[binding_eV,kinetic_eV,electrons,make-up]": [[6.2, 108.6, 1, "69% Mn 3d, 23% C 2p"], [7.8, 32.6, 1, "93% C 2p"], [8.1, 31.1, 1, "95% C 2p"], [8.3, 135.7, 1, "77% Mn 3d"], [8.4, 56.2, 1, "68% C 2p, 29% Mn 3d"], [9.1, 151.5, 1, "86% Mn 3d"], [9.2, 93.0, 1, "53% Mn 3d, 45% C 2p"], [9.5, 152.9, 1, "86% Mn 3d"], [9.6, 129.2, 1, "69% Mn 3d, 27% C 2p"], [10.5, 60.9, 1, "65% C 2p, 22% Mn 3d"], [10.8, 31.9, 1, "86% C 2p"], [12.1, 29.2, 2, "72% C 2p, 20% H 1s"], [12.9, 34.1, 1, "58% C 2p, 36% H 1s"], [13.0, 31.9, 2, "62% C 2p, 34% H 1s"], [13.0, 37.9, 1, "63% C 2p, 29% H 1s"], [13.2, 29.4, 1, "68% C 2p, 22% H 1s"], [13.3, 42.2, 1, "59% C 2p, 21% H 1s"], [13.4, 33.8, 2, "64% C 2p, 32% H 1s"], [14.3, 32.5, 2, "70% C 2p, 25% H 1s"], [14.7, 32.5, 2, "69% C 2p, 24% H 1s"], [15.9, 28.3, 1, "65% C 2p, 27% H 1s"], [16.1, 30.0, 2, "62% C 2p, 27% H 1s"], [16.3, 30.3, 1, "61% C 2p, 27% H 1s"], [18.4, 33.2, 3, "36% C 2p, 33% H 1s"], [18.6, 32.9, 1, "37% C 2p, 33% H 1s"], [21.4, 39.1, 4, "48% C 2s, 24% C 2p"], [24.7, 41.0, 2, "68% C 2s"], [25.2, 39.9, 2, "65% C 2s"], [55.2, 92.1, 3, "99% Mn 3p", "DFT's"], [59.2, 93.5, 2, "98% Mn 3p", "DFT's"], [60.4, 93.8, 1, "100% Mn 3p", "DFT's"], [88.0, 50.3, 1, "97% Mn 3s", "DFT's"], [92.1, 50.9, 1, "97% Mn 3s", "DFT's"], [279.5, 435.5, 12, "99% C 1s", "DFT's"]], "BEB_cross_section_Å²": {"8 eV": 0.172, "10 eV": 1.01, "12 eV": 2.14, "15 eV": 4.49, "20 eV": 8.92, "30 eV": 15.3, "50 eV": 20.3, "70 eV": 21.4, "100 eV": 20.8, "200 eV": 16.8, "500 eV": 10.0, "1000 eV": 6.15}, "its_peak": {"eV": 74, "Å²": 21.4}, "BEB_rate_coefficient_for_Maxwellian_electrons_m³_per_s": {"kT = 3 eV": 7.1e-15, "kT = 5 eV": 3.6e-14, "kT = 10 eV": 1.6e-13}}, "in_ωB97M-V": {"dipole_moment_D": 1.0, "mean_polarisability_Å³": 15.7}, "atoms_in_ωB97X-D3(BJ)_Å": "Mn 0.000 0.000 0.000; C 0.927 0.834 -1.751; C 1.755 1.083 -0.642; C 1.281 1.632 0.562; H 1.308 0.290 -2.617; H 0.086 1.513 -1.955; H 2.703 0.527 -0.595; H 1.929 1.689 1.439; H 0.466 2.370 0.530; C -1.305 -0.209 1.604; C -1.407 -1.265 0.653; C -1.665 -1.011 -0.725; H -1.982 0.654 1.530; H -0.980 -0.440 2.622; H -0.998 -2.248 0.927; H -1.608 -1.837 -1.438; H -2.374 -0.219 -1.006", "notes_on_the_results": {"doubts": ["Hartree–Fock's electronic state is only partly like DFT's, so the sum on its levels is rougher than usual.", "The sextet of Mn(allyl)2 lies too close to its quartet to be sure of its spin.", "In the reference determinant of B2GP-PLYP-D3(BJ), Mn(allyl)2 is a mixture of spins (⟨S²⟩ is 4.20, against 3.75 for a pure quartet), which makes B2GP-PLYP-D3(BJ) less sure."]}, "run_times": ["ωB97X-D3(BJ) relaxations of a neutral species, with its vibrations, and its single points in four functionals and with spin–orbit coupling, and its ions at that structure, its Hartree–Fock orbitals and its dipole in small fields, in PySCF (17 atoms): 922 s on 8 vCPUs (AMD EPYC).", "ωB97X-D3(BJ) single points of a neutral and its cation, with the neutral's Hartree–Fock orbitals and G0W0 levels, in PySCF (17 atoms): 288 s on 8 vCPUs (AMD EPYC)."]}